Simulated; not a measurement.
{"formula": "SrMnF5", "space_group": "C2/c", "property": "effective masses", "method": {"name": "r²SCAN+U without spin–orbit coupling or phonons, as the bare bands' conductivity masses, averaged over each edge's carriers at 300 K", "program": "The DFT code and BoltzTraP2 26.3.1"}, "notes": ["A carrier's mass is the harmonic mean over directions.", "The distance to the next band is the least at one k-point, among the states within 0.1 eV of the edge.", "The moments are held in their order, which a real crystal may have lost at 300 K. Another order, even of nearly the same energy, can halve or double a heavy mass.", "Values are capped at 50 mₑ. A heavier mass is only rough, and the interpolation's noise can make it far too light.", "These masses can depend strongly on the U, and with the same U two codes differed by a quarter in one of our tests. Real carriers in such a crystal may hop as small polarons, which are left out.", "Coordinates of k are in the reciprocal axes of the conventional cell.", "The remaining notes are on the crystal's structure and ground state.", "In our tests on five chlorides and bromides, the gap in r²SCAN with a U was up to 1.5 eV too narrow. We have tested no fluoride, whose gap may be several eV too narrow.", "r²SCAN+U can choose the wrong magnetic order, or give one to a crystal that really has none."], "caution": "Some of these results are doubtful; see the notes after them.", "structure": {"cell": {"a": 9.361, "b": 6.555, "c": 8.163, "beta": 115.99}, "sites": [["Sr", "4e", 0, 0.4528, 0.25], ["Mn", "4a", 0, 0, 0], ["F", "4e", 0, 0.075, 0.25], ["F", "8f", 0.008, 0.2889, 0.9729], ["F", "8f", 0.2166, 0.0124, 0.6103]], "relaxed_in": "r²SCAN+U (U = 1.7 eV on Mn)", "starting_structure": "a calculated one, made by putting other elements into a structure from the Materials Project or the Crystallography Open Database and relaxing it with the learned potential PET-OMat"}, "values": {"electron_mass_mₑ": 8.5, "electron_masses_by_direction_mₑ": {"along b": 3.0, "at 5° from [10−1]": "over 50", "at 3° from [101]": "over 50"}, "electron_density_of_states_mass_mₑ": 11, "effective_density_of_conduction_states_at_300_K_per_cm3": 9.8e+20, "conduction_bottom_at": "zone-boundary point k = (1, 0, 0)", "distance_to_the_next_conduction_band_of_its_spin_eV": 1.99, "hole_mass_mₑ": 3.8, "hole_masses_by_direction_mₑ": {"along c": 1.5, "along b": 7.8, "normal to the bc plane": "over 50"}, "hole_density_of_states_mass_mₑ": 9.2, "effective_density_of_valence_states_at_300_K_per_cm3": 7e+20, "valence_top_at": "zone-boundary point k = (0.5, 0.5, −0.5)", "distance_to_the_next_valence_band_of_its_spin_eV": 1.41}, "ground_state": {"method": "r²SCAN+U", "program": "dft", "energy_above_hull_meV_per_atom": 0, "magnetic_order": "antiferromagnetic"}, "notes_on_the_results": {"notes": ["Electrons, whose edge lies at the zone-boundary point k = (1, 0, 0): 2.98 mₑ along b, 87 at 5° from [10−1] and 170 at 3° from [101], with a harmonic mean of 8.51. Their density-of-states mass, with all bands and valleys, is 11.5 mₑ. At the edge's own wavevector, the next band of its spin lies 2.15 eV higher. Among the states within 0.1 eV of the edge, that vertical distance falls to about 1.99 eV.", "Holes, whose edge lies at the zone-boundary point k = (0.5, 0.5, −0.5): 1.54 mₑ along c, 7.75 along b and 4200 normal to the bc plane, with a harmonic mean of 3.85. Their density-of-states mass, with all bands and valleys, is 9.23 mₑ. At the edge's own wavevector, the next band of its spin lies 1.53 eV lower. Among the states within 0.1 eV of the edge, that vertical distance falls to about 1.41 eV.", "The gap of these bands, 2.20 eV, is well under HSE06's, 4.00, but HSE06 can overstate the gaps of such compounds, so either may be the nearer."], "on_the_method": {"known_error": "We have no test on magnets or on bands as narrow as its electrons' and holes', whose masses depend strongly on the functional and the U, and whose real carriers often hop as small polarons."}}, "run_times": {"this_property": ["r²SCAN+U single point with band energies, 5 runs (14 atoms, 189 k-points, spin-polarised): from 28 s (bands at 127 k-points) to 42 s (bands at 320 k-points) on 16 vCPUs (AMD EPYC), summing to 3.1 min.", "BoltzTraP2, band interpolation and Boltzmann transport (14 atoms, 4 bands, 662 irreducible k-points): 14 s on 4 vCPUs (AMD EPYC).", "Together these used 51 vCPU-minutes."]}}